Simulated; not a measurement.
{"formula": "GeSe2", "space_group": "I-42d", "property": "point defect", "of": {"defect": "Se vacancy"}, "method": {"name": "r²SCAN+rVV10 supercell at one k-point, searched from several starting structures in PBEsol, corrected for its size, and set against HSE06's band edges, with the energies of the states that are stable or nearly so from a larger supercell of 96 atoms", "program": "VASP 6.6.1, with our DFT code for the band edges and the permittivity, and pydefect 0.10.1 for the correction", "known_error": "Seven anion vacancies' levels were 0.6 eV from measured ones on average; formation energies were 0.5 eV off for Schottky and Frenkel pairs, nearly all in halides, and a like calculation of neutral oxygen vacancies was 0.8 eV off; those tests had no larger supercell."}, "notes": ["Charges from +2 to −2 were calculated, in a supercell of 48 atoms whose images lie 11.6 Å apart. There, at one mean-value k-point, away from Γ, VASP relaxed 14 defect structures with PBEsol, and then, with r²SCAN+rVV10, the best at each charge that the defect held. A relaxation stops, often at its first step in the second functional, once it is predicted to gain under 4 meV more in the first or 8 meV in the second, and that gain is counted. One that runs out of steps may have up to 50 meV left. The size correction (after Kumagai and Oba) uses a static permittivity of 9.4 to 10.5 by axis.", "The remaining notes are on the crystal's structure and ground state.", "The gap in r²SCAN+rVV10 is typically 20 to 30% too narrow, by our tests."], "caution": "Some of these results are doubtful; see the notes after them.", "structure": {"cell": {"a": 5.796, "c": 9.631}, "sites": [["Ge", "4a", 0, 0, 0], ["Se", "8d", 0.2475, 0.25, 0.125]], "relaxed_in": "r²SCAN+rVV10", "starting_structure": "a calculated one from the Materials Project"}, "values": {"host_band_gap_eV": 2.37, "stable_charges": [2, 0, -1, -2], "transition_levels": [{"charges": "+2/0", "above_valence_band_eV": 0.17, "below_conduction_band_eV": 2.2}, {"charges": "0/-1", "above_valence_band_eV": 1.37, "below_conduction_band_eV": 1.0}, {"charges": "-1/-2", "above_valence_band_eV": 1.55, "below_conduction_band_eV": 0.82}], "formation_energy_with_fermi_level_at_valence_band_top_eV": {"+2": 0.73, "+1": 1.51, "0": 1.06, "-1": 2.43, "-2": 3.98}, "formation_energy_with_fermi_level_in_mid_gap_eV": 1.06, "growth_for_these_energies": {"favours_the_defect": "most", "chemical_potentials_from_elements_at_0_K_eV": {"Se": -0.42}, "in_equilibrium_with": ["solid GeSe from Alexandria"]}, "opposite_growth": {"chemical_potentials_from_elements_at_0_K_eV": {"Se": 0.0}, "in_equilibrium_with": ["elemental Se"], "adds_to_formation_energy_eV": 0.42}, "unpaired_electrons": {"+2": 0, "0": 0, "-1": 1, "-2": 0}, "capture_of_a_carrier": {"charge_before": -1, "captures": "hole", "zero_phonon_line_eV": 1.37, "relaxation_energy_eV": 0.35, "mean_phonon_energy_meV": 17, "huang_rhys_factor": 20.4, "classical_barrier_to_nonradiative_capture_eV": 0.74, "emission_peak_if_radiative_eV": 1.02, "emission_width_at_300_K_eV": 0.32}}, "ground_state": {"method": "r²SCAN+rVV10", "program": "our DFT code", "energy_above_hull_meV_per_atom": 0, "magnetic_order": "none"}, "notes_on_the_results": {"notes": ["Aligned by the mean electrostatic potential, HSE06's valence-band top lies 0.26 eV below r²SCAN+rVV10's, and its conduction-band bottom 0.30 eV above r²SCAN+rVV10's, whose gap is 1.80 eV with the supercell's settings. Unless it is said below, a deep level stays put while those edges move, so its depth changes by that edge's shift.", "With r²SCAN+rVV10, VASP also relaxed the states that are stable or nearly so in a larger supercell, of 96 atoms whose images lie 15.1 Å apart, and corrected them likewise. That changed their energies by +0.12 eV at +2, +0.13 eV at +1, −0.04 eV at 0, −0.01 eV at −1 and −0.09 eV at −2. The results include those changes, while the structures, the relaxation that follows a capture and any other state's energy are the first cell's. Counting from the valence-band top, the first cell alone gave (+2/0) at 0.24 eV; (0/−1) at 1.35 eV; (−1/−2) at 1.63 eV.", "The level (+2/0) takes more than one electron at once (negative U), and there the charge +1 lies 0.61 eV higher.", "At a charge of +2, one Ge atom nearby moves 1.4 Å away from the site, and then has 4 Se at 2.32 to 2.74 Å, while one other Ge atom moves 1.3 Å away from the site. At a charge of 0, its 2 nearest Ge (at first 2.37 Å away) move about 0.35 Å inwards. At a charge of −1, with one unpaired electron and 64% of the atoms' spin on two Ge and two Se, its 2 nearest Ge (at first 2.37 Å away) move about 0.4 Å inwards. At a charge of −2, its 2 nearest Ge (at first 2.37 Å away) move about 0.4 Å inwards.", "At a charge of −1 the defect can capture a hole from the valence-band top, which frees 1.37 eV. The atoms then move, by 7.3 amu^½ Å in mass-weighted distance, and give 0.35 eV to phonons, so the emission peaks at 1.02 eV. Of that relaxation, 0.06 eV is the correction for the cell's size, mostly for the ions' polarisation beyond it. The motion and its forces are only those within the cell. By the forces that set off that motion, the phonons' mean energy is 17 meV, and so the Huang–Rhys factor is 20. That makes the band 0.18 eV wide at half its height in the cold, and 0.32 eV at 300 K. The two states' parabolas cross 0.74 eV up, which is the classical barrier to capture without light. Any error in HSE06's gap passes into these energies. Stiff modes rule the phonons' mean energy, so the Huang–Rhys factor is a lower bound. In our tests in GaN, this method's emission peaks were 0.15 to 0.9 eV too low.", "That near the valence-band top, and at so high a charge, (+2/0) may not lie in the gap at all, given the error of the correction for the cell's size.", "With the Fermi level less than 0.38 eV below the conduction-band bottom its energy is below zero, so it would form until it had pushed the Fermi level back.", "The level (+2/0) lies inside r²SCAN's own valence band, and would leave the gap if it moved with that edge to HSE06's. The charge −1 is stable by only 0.09 eV, which is within this method's error, so it may not be stable at all. Only the nearest neighbours are listed, so longer bonds may be left out."]}, "run_times": {"this_property": ["Our DFT code, r²SCAN single point, 2 runs (6 atoms): 5 s (75 k-points) and 11 s (245 k-points) on 4 vCPUs (Intel Xeon 6975P-C).", "Our DFT code, r²SCAN single point with band energies, 3 runs (6 atoms): from 4 s (5×5×5 k-mesh, bands at 4 k-points) to 8 s (75 k-points, bands at 29 k-points) on 4 vCPUs, summing to 18 s.", "Our DFT code, HSE06 single point with band energies (6 atoms, 75 k-points, bands at 8 k-points): 40 s on 16 vCPUs (AMD EPYC).", "Our DFT code, r²SCAN DFPT Γ-point phonons, permittivity and Born charges with their ground state (6 atoms, 5×5×5 k-mesh, 5×5×5 k-mesh for the density and further k-points of its own for the field's response): 64 s on 4 vCPUs (Intel Xeon 6975P-C).", "pydefect, finite-size charge corrections, 19 runs: 2 to 4 s each on 4 vCPUs, summing to 46 s.", "Its runs, timed or not, include those on the perfect crystal, and any on an element, but not those behind its hull of competing phases."]}}